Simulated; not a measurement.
{"formula": "V3Ni20B6", "space_group": "Fm-3m", "property": "vacancy", "of": {"defect": "Ni vacancy", "charge": 0}, "method": {"name": "r²SCAN supercell, relaxed in a fixed cell", "program": "dft", "known_error": "In 25 pure metals the vacancy's energy was 0.3 eV from the measured one on average and up to 1.1 eV off; no alloy or metallic compound was checked, and of magnetic compounds only two oxides, whose O vacancies were 0.3 and 0.9 eV too high."}, "notes": ["An element's sites are numbered in the order in which the structure lists them."], "caution": "The crystal's structure or ground state is in some doubt; see the notes after the results.", "values": {"formation_energy_with_its_atom_put_in_its_element_eV": null, "element_as": null, "change_of_net_moment_muB": null}, "structure": {"cell": {"a": 10.363}, "sites": [["V", "4a", 0, 0, 0], ["V", "8c", 0.25, 0.25, 0.25], ["Ni", "32f", 0.3814, 0.3814, 0.3814], ["Ni", "48h", 0, 0.1701, 0.1701], ["B", "24e", 0.2689, 0, 0]], "relaxed_in": "r²SCAN", "starting_structure": "a calculated one from the Materials Project"}, "ground_state": {"method": "r²SCAN", "program": "dft", "energy_above_hull_meV_per_atom": 0, "magnetic_order": "ferromagnetic", "kind_of_order_is_decided_in_this_method": false}, "notes_on_the_results": {"notes": ["Its energy isn't settled. It changes the moments of atoms over 5.0 Å away by up to 0.6 μB, so the supercell has left the crystal's magnetic state. In a supercell of 116 atoms that repeats every 10.4 Å, the calculation gave 1.62 eV for the vacancy on Ni2, against ferromagnetic fcc Ni (space group Fm-3m). The cell's net moment changed by 0.56 μB. A lone vacancy's energy in this crystal may be very different, so nothing here counts as a value. A learned potential (PET-OMat) gave DFT its first guess.", "The remaining notes are on the crystal's structure and ground state.", "The magnetic order is undecided, since the lowest states are too close to rank with confidence. DFT often gives a metal weak moments that the real one lacks, so this one's may not be real."]}, "run_times": {"this_property": ["Choice of a supercell: 1 s on 16 vCPUs (AMD EPYC).", "The learned potential PET-OMat, relaxations of a supercell with a vacancy (115 atoms, 2 defect positions): 57 s on 16 vCPUs (AMD EPYC).", "r²SCAN relaxation in a fixed cell, 4 runs (3×3×3 k-mesh, spin-polarised): from 11 min (115 atoms, 6 steps) to 15 min (115 atoms, 4 steps) on 16 vCPUs (AMD EPYC), summing to 48 min.", "r²SCAN single point, 5 runs (spin-polarised): from 46 s (29 atoms, 8×8×8 k-mesh) to 21 min (115 atoms, 128 k-points) on 16 vCPUs (AMD EPYC), summing to 37 min.", "r²SCAN single point, 2 runs (29 atoms, 108 k-points, spin-polarised): 52 to 54 s each on 4 vCPUs (AMD EPYC).", "Together these used 23 vCPU-hours.", "Its runs, timed or not, include those on the perfect crystal, but not any shared ones behind its element's energy."]}}